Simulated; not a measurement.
{"formula": "CaH2P2O7", "space_group": "C2/c", "property": "point defect", "of": {"defect": "Y on Ca's site"}, "method": {"name": "HSE06 supercell at one k-point, with the atoms held where r²SCAN left them after a search in PBEsol, and corrected for its size", "program": "VASP 6.6.1, with our DFT code for the band gap and the permittivities, and pydefect 0.10.1 for the correction"}, "notes": ["Charges from +1 to −3 were calculated, in a supercell of 96 atoms whose images lie 10.9 Å apart. There, at one mean-value k-point, away from Γ, VASP relaxed 21 defect structures with PBEsol, and then, with r²SCAN, the best at each charge that the defect held. A relaxation stops, often at its first step in the second functional, once it is predicted to gain under 4 meV more in the first or 8 meV in the second, and that gain is counted. One that runs out of steps may have up to 50 meV left. The size correction (after Kumagai and Oba) uses a static permittivity of 5.0 to 7.0 by axis.", "This Y has its usual valence at a charge of +1, so at −1 and −3 the last electrons may be trapped on the host's atoms beside it. Only the nearest neighbours are listed, so longer bonds may be left out.", "The remaining notes are on the crystal's structure and ground state.", "The gap in r²SCAN is typically 20 to 30% too narrow, by our tests."], "caution": "Some of these results are doubtful; see the notes after them.", "structure": {"cell": {"a": 7.355, "b": 8.094, "c": 9.81, "beta": 100.97}, "sites": [["Ca", "4a", 0, 0, 0], ["H", "8f", 0.2138, 0.293, 0.1509], ["P", "8f", 0.1643, 0.3849, 0.6907], ["O", "4e", 0, 0.5252, 0.25], ["O", "8f", 0.0918, 0.24, 0.6049], ["O", "8f", 0.1949, 0.1728, 0.174], ["O", "8f", 0.2433, 0.0206, 0.8755]], "relaxed_in": "r²SCAN", "starting_structure": "a calculated one from the Materials Project"}, "values": {"host_band_gap_eV": 7.7, "stable_charges": null, "transition_levels": [{"charges": "+1/-1", "above_valence_band_eV": 5.54, "below_conduction_band_eV": 2.16}, {"charges": "-1/-3", "above_valence_band_eV": null, "below_conduction_band_eV": null}]}, "ground_state": {"method": "r²SCAN", "program": "our DFT code", "energy_above_hull_meV_per_atom": 0, "magnetic_order": "none"}, "notes_on_the_results": {"notes": ["VASP then ran HSE06 on five of the defect's structures and on the perfect cell, with the atoms held. Those are the states that were stable in r²SCAN or might become so, and the hybrid hasn't tested any other charge. The valence-band top is the perfect cell's highest level, moved by r²SCAN's step from its k-point to the true top, and the gap of 7.7 eV is HSE06's by our DFT code.", "The study in r²SCAN has these doubts. At a charge of −3, but for the move of the conduction-band bottom to HSE06's, electrons are bound hardly more deeply than in the perfect crystal, if at all, and may lie on the host. So that charge isn't counted. Whether a charge more negative than −1 is stable isn't known, since that turns on an energy that this method can't give. The hybrid ran only on its structures, so a level beside a charge of −3 isn't settled here either.", "As the Fermi level rises through the gap, the defect's charge seems to go from +1 to −1, then −3. (+1/−1) lies 5.54 eV above the valence-band top and 2.16 eV below the conduction-band bottom. It takes more than one electron at once (negative U), and there the charge 0 lies 1.45 eV higher. (−1/−3) isn't settled, and came out 6.30 eV above the valence-band top and 1.40 eV below the conduction-band bottom. It takes more than one electron at once (negative U), and there the charge −2 lies 1.59 eV higher.", "Counting from the valence-band top, the study from r²SCAN's energies, in the same gap, has (+1/−1) at 5.43 eV; (−1/−3) at 6.19 eV. Not all of that study's levels are settled.", "At a charge of +1, it has 6 O at 2.20 to 2.44 Å, where Ca had 6 O at 2.24 to 2.45 Å. At a charge of −1, it has 6 O at 2.23 to 2.52 Å, where Ca had 6 O at 2.24 to 2.45 Å, and one H atom has moved 1.6 Å off its site. At a charge of −3, it has 6 O at 2.24 to 2.39 Å, where Ca had 6 O at 2.24 to 2.45 Å, and 2 H atoms have moved 1.5 Å off their sites.", "At a charge of −3 at least one starting structure didn't settle, or rearranged the whole cell, and is left out.", "HSE06 often makes so wide a gap too narrow, by a few tenths of an eV or, in the widest, by over 2 eV, so levels may lie further from one edge or both than is given, and one just inside the true gap may be missed."], "on_the_method": {"known_error": "Twenty donors' levels were 0.13 eV from measured ones on average, but the eight deeper than 0.1 eV were 0.3 off and the worst 1.2."}}, "run_times": {"this_property": ["Our DFT code, r²SCAN single point (24 atoms, 30 k-points): 14 s on 4 vCPUs (AMD EPYC).", "Our DFT code, HSE06 single point with band energies (24 atoms, 18 k-points, bands at 1 k-point): 42 s on 16 vCPUs (AMD EPYC).", "Our DFT code, r²SCAN single point with band energies (24 atoms, 75 k-points, bands at 4 k-points): 4 s on 16 vCPUs (AMD EPYC).", "Our DFT code, r²SCAN DFPT Γ-point phonons, permittivity and Born charges with their ground state (24 atoms, 30 k-points, further k-points of its own for the field's response): 35 s on 16 vCPUs (AMD EPYC).", "pydefect, finite-size charge corrections, 32 runs: 2 to 3 s each on 4 vCPUs, summing to 68 s.", "Its runs, timed or not, include those on the perfect crystal, and the semilocal search for the defect's structures."]}}